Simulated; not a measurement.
{"material": "Pmmn Ag₃Sn(001) on Cmcm ScGe₂(001)", "family": "joints between two conductors", "design": {"substrate": "ScGe2", "film": "Ag3Sn", "fit": 1}, "method": "One abrupt interface between two stoichiometric slabs in vacuum, at 0 K, with the film strained to the substrate. Indices are on the axes of each space group's standard setting. Each crystal was relaxed beforehand in r²SCAN+rVV10 in VASP. The learned potential PET-MAD ranked its faces and endings, and with D3 chose the arrangement, and but for magnetic metals and some other magnets set the film's thinning and inner displacements and each slab's far face, which DFT holds as they are. r²SCAN+rVV10 in our DFT code (PAW, 480 eV, dipole correction) relaxed up to 6 Å on each side of the interface, and the same atoms of each slab alone, for up to three pairs of endings. The values are those of the pair with the highest work of separation less the cost of its two cuts, which is the potential's less what the bare slabs gain in DFT.", "check_against_measurements": {"summary": "The works were compared with published values for 30 pairs. The 6 pairs of solid elements, whose values rest on estimated surface energies, were 0.27 J/m² off (root mean square), but the 24 of a metal on a carbide, nitride or boride, mostly measured as liquid drops and then raised by 28% (the median by which the solid metals' calculated surface energies exceed their liquids' measured surface tensions), were 1.3 J/m² too high on average, and their differences hardly beat predicting none (1.15 against 1.26 J/m²). The work functions of 41 faces, nearly all of elements, were 0.31 eV off, and 0.11 eV too low on average. Works between other compounds, and the distance, are unchecked. About a fifth of the library was added after this comparison: most of its magnets, ordered alloys and semimetals, every crystal of over 24 atoms, and those with Pr, Nd or a noble gas.", "properties": {"work of separation": {"bar": "missed, with an error in a change of 1.18 J/m², against a bar of 0.45 and 1.44 for predicting no change", "least_change_taken_as_resolved": "1.45 J/m²"}, "contact potential": {"bar": "missed, with an error in a change of 0.41 eV, against a bar of 0.30 and 0.82 for predicting no change", "least_change_taken_as_resolved": "0.45 eV"}}}, "warnings": ["Nothing tests how far the two crystals would react in time, or whether this interface could be grown. Other faces, endings or oxygen contents can give very different values."], "substrate": {"formula": "ScGe2", "space_group": "Cmcm", "lattice_lengths_A": [3.868, 14.955, 3.777], "face": "(001)", "cells_in_the_ending": 1, "outer_planes_before_relaxing": "ScGe₂, ScGe₂ at 1.9 Å", "on_the_relaxed_bare_face": "each element's outermost atom lies at a depth of 0.0 Å for Ge and 0.1 Å for Sc", "bare_work_function_eV": 4.24}, "film": {"formula": "Ag3Sn", "space_group": "Pmmn", "lattice_lengths_A": [4.764, 6.022, 5.165], "face": "(001)", "cells_in_the_ending": 1, "outer_planes_before_relaxing": "AgSn, Ag₂ at 0.9 Å, Ag₂ at 2.6 Å", "on_the_relaxed_bare_face": "each element's outermost atom lies at a depth of 0.0 Å for Sn and 0.3 Å for Ag", "note": "The lattice lengths are the unstrained crystal's, and the bare levels the strained film's.", "bare_work_function_eV": 4.36}, "fit": "2 cells of Ag₃Sn(001) on 2 of ScGe₂(001), with [1-10] along [1-10], in 57.8 Å² and 90 atoms; the film is strained by +1.5% and −0.7% in the plane and −0.4% along its normal", "values": {"work_of_separation_J_per_m2": 1.62, "shortest_distance_across_A": 2.62, "contact_potential_eV": 0.11}, "standard_errors": {}, "definitions": {"work_of_separation_J_per_m2": "The energy to part the interface into two relaxed slabs, with the film still strained.", "shortest_distance_across_A": "The shortest distance between an atom of the substrate and one of the film.", "contact_potential_eV": "The film's work function less the substrate's, on the bare faces that join."}, "search": ["the learned potential PET-MAD, with D3's dispersion, relaxed 32 placings, and has a work of separation of 1.70 J/m² for this one", "ScGe₂ ends, before relaxing and in one cell of its face, in ScGe₂, ScGe₂ at 1.9 Å", "Ag₃Sn ends, before relaxing and in one cell of its face, in AgSn, Ag₂ at 0.9 Å, Ag₂ at 2.6 Å"], "other_endings": [], "bonding": "shortest distance across 2.62 Å (Ag–Ge, the film's atom first); contacts within 1.17 times their covalent radii and 0.7 Å of both atoms' shortest: Ag–Ge 10.4 per nm² at 2.62–2.89 Å, Sn–Ge 3.5 per nm² at 2.69–2.81 Å, Ag–Sc 3.5 per nm² at 2.86–2.97 Å, Sn–Sc 3.5 per nm² at 2.96–3.30 Å", "structure": {"cell_A": [[-1.934, 7.477, 0.0], [-7.736, 0.0, 0.0], [0.0, 0.0, 40.32]], "symbols": "Sc Ge Ge Sc Ge Ge Sc Ge Ge Sc Ge Ge Sc Ge Ge Sc Ge Ge Sc Ge Ge Sc Ge Ge Sc Ge Ge Sc Ge Ge Sc Ge Ge Sc Ge Ge Sc Ge Ge Sc Ge Ge Sn Ag Ag Ag Ag Ag Ag Sn Sn Ag Ag Ag Ag Ag Ag Sn Sn Ag Ag Ag Ag Ag Ag Sn Sn Ag Ag Ag Ag Ag Ag Sn Sn Ag Ag Ag Ag Ag Ag Sn Sn Ag Ag Ag Ag Ag Ag Sn", "substrate_atoms": 42, "positions_from_the_learned_potential_A": [[-7.73, 1.52, 6.74], [-7.73, 6.91, 6.53], [-1.92, 3.64, 6.85], [-1.93, 5.99, 8.56], [-1.93, 0.79, 8.62], [-7.73, 3.81, 8.52], [-7.74, 1.56, 10.53], [-7.74, 6.62, 10.53], [-1.93, 3.74, 10.56], [-1.93, 5.94, 12.41], [-1.93, 0.84, 12.41], [-7.74, 3.76, 12.41], [-7.76, 1.55, 14.29], [-7.77, 6.66, 14.29], [-1.91, 3.72, 14.3], [-1.91, 5.97, 16.24], [-1.9, 0.7, 16.23], [-7.71, 3.77, 16.3], [-7.77, 1.53, 18.11], [-7.68, 6.88, 18.15], [-1.94, 3.67, 17.99], [-3.87, 1.52, 6.74], [-3.87, 6.91, 6.53], [-5.79, 3.64, 6.85], [-5.8, 5.99, 8.56], [-5.8, 0.79, 8.62], [-3.86, 3.81, 8.52], [-3.87, 1.56, 10.53], [-3.87, 6.62, 10.53], [-5.8, 3.74, 10.56], [-5.8, 5.94, 12.41], [-5.8, 0.84, 12.41], [-3.87, 3.76, 12.41], [-3.85, 1.54, 14.3], [-3.86, 6.62, 14.29], [-5.8, 3.71, 14.27], [-5.87, 5.94, 16.11], [-5.85, 0.92, 16.16], [-3.82, 3.77, 16.15], [-3.83, 1.54, 17.91], [-4.14, 6.37, 18.14], [-5.68, 3.82, 18.03], [-6.59, 0.4, 33.79], [-1.26, 2.27, 33.54], [-6.31, 3.18, 32.92], [-8.79, 5.1, 32.92], [-7.77, 1.31, 31.17], [-2.5, 3.22, 31.17], [-5.14, 2.26, 30.38], [-7.55, 4.13, 30.34], [-6.58, 0.4, 28.6], [-1.27, 2.27, 28.58], [-6.34, 3.2, 27.74], [-8.76, 5.07, 27.74], [-7.79, 1.33, 26.06], [-2.47, 3.2, 26.06], [-5.13, 2.27, 25.22], [-7.55, 4.14, 25.2], [-6.54, 0.35, 23.5], [-1.31, 2.31, 23.44], [-6.35, 3.23, 22.71], [-8.8, 5.09, 22.5], [-7.72, 1.24, 21.08], [-2.6, 3.29, 20.72], [-5.23, 2.26, 20.24], [-7.55, 4.04, 20.18], [-3.68, 4.14, 33.79], [-6.1, 6.01, 33.54], [-3.41, 6.92, 32.92], [-3.95, 1.36, 32.92], [-4.87, 5.05, 31.17], [-7.34, 6.96, 31.17], [-2.23, 6.0, 30.38], [-2.72, 0.4, 30.34], [-3.68, 4.14, 28.6], [-6.1, 6.01, 28.58], [-3.44, 6.94, 27.74], [-3.93, 1.33, 27.74], [-4.89, 5.07, 26.06], [-7.31, 6.94, 26.06], [-2.23, 6.01, 25.22], [-2.72, 0.4, 25.2], [-3.67, 4.12, 23.42], [-6.11, 6.02, 23.39], [-3.39, 6.86, 22.66], [-3.95, 1.35, 22.65], [-4.86, 5.11, 20.82], [-7.24, 6.95, 20.8], [-2.03, 5.98, 19.64], [-2.53, 0.45, 20.33]], "relaxed_positions_A": [[-7.73, 1.52, 6.74], [-7.73, 6.91, 6.53], [-1.92, 3.64, 6.85], [-1.93, 5.99, 8.56], [-1.93, 0.79, 8.62], [-7.73, 3.81, 8.52], [-7.74, 1.56, 10.53], [-7.74, 6.62, 10.53], [-1.93, 3.74, 10.56], [-1.93, 5.94, 12.41], [-1.93, 0.84, 12.41], [-7.74, 3.76, 12.41], [-7.74, 1.53, 14.27], [-7.76, 6.65, 14.3], [-1.88, 3.68, 14.29], [-1.93, 5.96, 16.24], [-1.88, 0.76, 16.22], [-7.73, 3.74, 16.28], [-7.74, 1.48, 18.18], [-7.68, 6.81, 18.13], [-1.92, 3.6, 18.01], [-3.87, 1.52, 6.74], [-3.87, 6.91, 6.53], [-5.79, 3.64, 6.85], [-5.8, 5.99, 8.56], [-5.8, 0.79, 8.62], [-3.86, 3.81, 8.52], [-3.87, 1.56, 10.53], [-3.87, 6.62, 10.53], [-5.8, 3.74, 10.56], [-5.8, 5.94, 12.41], [-5.8, 0.84, 12.41], [-3.87, 3.76, 12.41], [-3.84, 1.53, 14.32], [-3.86, 6.62, 14.29], [-5.76, 3.69, 14.26], [-5.86, 5.91, 16.15], [-5.85, 0.9, 16.17], [-3.85, 3.79, 16.23], [-3.85, 1.5, 17.94], [-4.11, 6.5, 18.11], [-5.74, 3.73, 18.05], [-6.55, 0.42, 33.89], [-1.23, 2.29, 33.64], [-6.28, 3.2, 33.02], [-8.76, 5.12, 33.02], [-7.74, 1.33, 31.27], [-2.47, 3.24, 31.27], [-5.1, 2.28, 30.48], [-7.52, 4.15, 30.44], [-6.55, 0.42, 28.7], [-1.24, 2.28, 28.68], [-6.31, 3.22, 27.84], [-8.73, 5.09, 27.84], [-7.76, 1.35, 26.16], [-2.44, 3.22, 26.16], [-5.1, 2.28, 25.32], [-7.52, 4.15, 25.3], [-6.51, 0.38, 23.56], [-1.27, 2.34, 23.52], [-6.34, 3.27, 22.76], [-8.78, 5.15, 22.54], [-7.67, 1.28, 21.14], [-2.55, 3.32, 20.82], [-5.16, 2.31, 20.35], [-7.52, 4.08, 20.2], [-3.65, 4.16, 33.89], [-6.07, 6.02, 33.64], [-3.38, 6.93, 33.02], [-3.92, 1.38, 33.02], [-4.84, 5.07, 31.27], [-7.31, 6.98, 31.27], [-2.2, 6.02, 30.48], [-2.69, 0.41, 30.44], [-3.65, 4.15, 28.7], [-6.07, 6.02, 28.68], [-3.41, 6.96, 27.84], [-3.9, 1.35, 27.84], [-4.86, 5.09, 26.16], [-7.28, 6.96, 26.16], [-2.2, 6.02, 25.32], [-2.69, 0.42, 25.3], [-3.64, 4.14, 23.49], [-6.11, 6.04, 23.44], [-3.4, 6.91, 22.75], [-3.9, 1.35, 22.71], [-4.8, 5.14, 20.9], [-7.23, 7.0, 20.79], [-2.03, 5.95, 19.61], [-2.47, 0.48, 20.36]], "largest_force_eV_per_A": 0.021}, "run_times": ["structure search with the learned potential PET-MAD and D3 (90 atoms): 93 s on 16 vCPUs (Intel Xeon).", "r²SCAN+rVV10 relaxation of a slab in our DFT code, 3 runs (42 to 90 atoms): 38 to 118 s each on 16 vCPUs (AMD EPYC, Intel Xeon).", "r²SCAN+rVV10 single point of a slab in our DFT code, 3 runs (42 to 90 atoms): 27 to 152 s each on 16 vCPUs (Intel Xeon)."]}